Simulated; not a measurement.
{"formula": "Bi2O2S", "space_group": "Pnnm", "property": "core-level binding energy in X-ray photoemission", "of": {"line": "S 2p3/2"}, "method": {"name": "HSE06 without the valence electrons' spin–orbit coupling, with a core electron taken out of one atom in a supercell of 80 atoms, and the valence electrons relaxed (ΔSCF)", "program": "dft", "known_error": "In our tests without moments, this calculation in HSE06 missed 25 measured lines of B to Ti by 0.45 eV on average, mostly on the low side."}, "notes": ["The hole leaves the supercell charged. The DFT code adds 0.20 eV for its periodic images, with the electrons' permittivity of 8.4 to 10.1 that it gives in r²SCAN.", "Counted from the valence band's top, an energy tells as much of that top as of the atom's charge, and a spectrum that is counted from the Fermi level would lie higher.", "The energies are the calculation's own, with no measured line to set their scale. In the supercell, the DFT code's search for a lower state of the electrons was off. Satellites, vibrations and surfaces are left out.", "The remaining notes are on the crystal's structure and ground state.", "Without spin–orbit coupling, the gap in r²SCAN of a compound of Pb, Bi or Po can be far wider than the real one, as it is in PbTe and Bi₂Te₃.", "With spin–orbit coupling a gap in r²SCAN is usually too narrow, so it needn't be nearer the real one than the gap without."], "values": {"binding_energy_from_the_valence_band_top_eV": 159.05, "counted_from": "the valence band's top"}, "structure": {"cell": {"a": 3.92, "b": 11.964, "c": 3.849}, "sites": [["Bi", "4g", 0.1111, 0.3556, 0], ["O", "4g", 0.4232, 0.7486, 0], ["S", "2a", 0, 0, 0]], "relaxed_in": "r²SCAN", "starting_structure": "a calculated one from the Materials Project"}, "ground_state": {"method": "r²SCAN", "program": "dft", "energy_above_hull_meV_per_atom": 0, "magnetic_order": "none"}, "notes_on_the_results": {"notes": ["The same calculation in plain r²SCAN gives 161.39 eV. Part of that difference is the core's own, and alike in all of the element's crystals."]}, "run_times": {"this_property": ["HSE06 single point (10 atoms, 64 k-points): 21 s on 16 vCPUs (AMD EPYC).", "r²SCAN DFPT permittivity and Born charges with their ground state (10 atoms, 96 k-points, 96-point k-mesh for the density and further k-points of its own for the field's response): 24 s on 16 vCPUs (AMD EPYC).", "pydefect, image-charge correction: 2 s on 4 vCPUs (AMD EPYC).", "HSE06 ΔSCF core-level binding energy from a ground state and a spin-polarised core-hole run (80 atoms, 8 k-points): 24 min on 32 vCPUs (AMD EPYC).", "r²SCAN single point (10 atoms, 64 k-points): 7 s on 4 vCPUs (AMD EPYC).", "r²SCAN ΔSCF core-level binding energy from a ground state and a spin-polarised core-hole run (80 atoms, 8 k-points): 1.7 min on 16 vCPUs (AMD EPYC).", "Together these used 13 vCPU-hours."]}}